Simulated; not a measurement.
{"formula": "CuC2S2O6F6", "space_group": "P-1", "property": "dielectric response", "method": {"name": "r²SCAN+rVV10 finite displacements for the vibrations and the Born charges, by forces and Berry phases, and HSE06 perturbation theory for the electronic permittivity, at 0 K, in its magnetic order", "program": "dft", "known_error": "In our tests of this method on magnetic insulators in which HSE06 gave a value, most of them with a U, the electronic permittivity was typically 5% from the measured one (12 crystals, whose mean errors reached 10%), and the static one typically 7% (15, many measured at room temperature, whose mean errors reached 21%), but no tested crystal was made of layers or chains."}, "notes": ["Perturbation theory here doesn't take r²SCAN with spin, so the electronic permittivity is HSE06's, on the same structure.", "The indices and the reflectance, at normal incidence, hold well below the gap and above the vibrations, and the polarisability is by Clausius and Mossotti's relation. A single permittivity is a mean over directions, and the single index and the reflectance follow from the mean electronic permittivity. The principal indices are listed lowest first, and the birefringence is their spread.", "Tensors have x along a and y in the plane of a and b, and a Born tensor is that of the atom at its site's listed position, with a row for each direction of the field. An element's sites are numbered in the structure's order.", "The listed frequencies are harmonic, at Γ and transverse, with each degenerate set given once. Stability away from Γ wasn't calculated.", "The remaining notes are on the crystal's structure and ground state.", "r²SCAN binds monovalent Cu in oxides too weakly against divalent Cu and the metal, by about 0.1 eV for each Cu atom in our test against measurement. So it makes Cu₂O unstable against CuO and Cu, though the real one is stable.", "Without a U, the gap in r²SCAN+rVV10 of a compound with moments on an open d shell can be several times too narrow.", "r²SCAN+rVV10 can choose the wrong magnetic order, or give one to a crystal that really has none."], "caution": "Some of these results are doubtful; see the notes after them.", "values": {"static_permittivity": 3.58, "electronic_permittivity": 2.29, "ionic_permittivity": 1.29, "refractive_index": 1.51, "principal_refractive_indices": [1.48, 1.513, 1.544], "birefringence": 0.064, "reflectance_below_the_gap": 0.042, "electronic_polarisability_Å3_per_formula_unit": 14.9, "static_permittivity_tensor": [[3.86, -0.22, -0.02], [-0.22, 3.82, 0.06], [-0.02, 0.06, 3.07]], "electronic_permittivity_tensor": [[2.38, 0.02, 0.01], [0.02, 2.27, -0.04], [0.01, -0.04, 2.22]], "born_charges_e": [{"site": "Cu", "mean": 2.18, "tensor": [[2.67, 0.35, 0.02], [-0.27, 2.19, -0.05], [0.03, -0.18, 1.67]]}, {"site": "C", "mean": 2.01, "tensor": [[1.87, 0.07, 0.01], [-0.02, 1.89, -0.13], [0.01, 0.01, 2.27]]}, {"site": "S", "mean": 3.04, "tensor": [[3.87, -0.74, 0], [0.5, 3.29, -0.13], [-0.14, -0.25, 1.95]]}, {"site": "O1", "mean": -1.4, "tensor": [[-2.31, -0.22, 0.68], [-0.45, -0.93, 0.24], [0.68, 0.19, -0.97]]}, {"site": "O2", "mean": -1.37, "tensor": [[-1.69, 0.91, -0.6], [0.49, -1.46, 0.37], [-0.48, 0.47, -0.96]]}, {"site": "O3", "mean": -1.23, "tensor": [[-1.02, -0.19, -0.09], [-0.37, -1.85, -0.43], [-0.07, -0.33, -0.83]]}, {"site": "F1", "mean": -0.71, "tensor": [[-1.04, -0.01, 0.44], [-0.05, -0.3, 0.06], [0.4, 0, -0.79]]}, {"site": "F2", "mean": -0.71, "tensor": [[-0.55, 0.34, -0.29], [0.34, -0.79, 0.37], [-0.24, 0.33, -0.8]]}, {"site": "F3", "mean": -0.7, "tensor": [[-0.46, -0.33, -0.16], [-0.32, -0.94, -0.32], [-0.16, -0.32, -0.71]]}], "infrared_active_frequencies_cm-1": [53, 58, 69, 150, 175, 205, 215, 266, 271, 332, 371, 397, 521, 527, 580, 596, 607, 766, 1005, 1140, 1163, 1170, 1192, 1260], "permittivity_that_each_adds": [0.04, 0.03, 0.0, 0.31, 0.1, 0.11, 0.03, 0.03, 0.01, 0.01, 0.03, 0.02, 0.02, 0.02, 0.01, 0.02, 0.1, 0.0, 0.09, 0.03, 0.05, 0.12, 0.02, 0.08], "other_optical_frequencies_cm-1": [50, 60, 77, 100, 111, 141, 217, 234, 262, 339, 354, 381, 516, 520, 576, 583, 637, 765, 1060, 1117, 1169, 1171, 1200, 1266], "highest_polar_longitudinal_frequency_cm-1": 1337}, "structure": {"cell": {"a": 4.723, "b": 4.868, "c": 10.525, "alpha": 87.84, "beta": 77.39, "gamma": 61.93}, "sites": [["Cu", "1a", 0, 0, 0], ["C", "2i", 0.4438, 0.7936, 0.336], ["S", "2i", 0.4492, 0.2722, 0.8437], ["O", "2i", 0.1393, 0.2574, 0.8815], ["O", "2i", 0.2747, 0.994, 0.1171], ["O", "2i", 0.4189, 0.5745, 0.869], ["F", "2i", 0.1607, 0.7896, 0.3825], ["F", "2i", 0.3194, 0.4334, 0.6162], ["F", "2i", 0.4133, 0.0675, 0.3706]], "relaxed_in": "r²SCAN+rVV10", "starting_structure": "a measured one from the Crystallography Open Database"}, "ground_state": {"method": "r²SCAN+rVV10", "program": "dft", "energy_above_hull_meV_per_atom": 128, "magnetic_order": "antiferromagnetic"}, "notes_on_the_results": {"notes": ["Light that passes straight through the layers has indices of 1.504 and 1.544, which differ by 0.040.", "For a field straight across the layers the static permittivity is 3.07. Of the 1.29 that the ions add to the mean permittivity, 0.31 comes from the vibration at 150 cm⁻¹ (kinetic energy 68% Cu and 18% O), 0.12 from that at 1170 cm⁻¹ (54% C, 18% F, 18% O and 10% S) and 0.11 from that at 205 cm⁻¹ (59% O, 22% Cu and 19% F). The polar vibrations' mean frequency, weighted by what each adds and taken over inverse squares, is 200 cm⁻¹. That leaves out those under 58 cm⁻¹, which together add only 0.04.", "The lowest optical vibration's kinetic energy is 79% F and 10% C, and the highest one's 55% O and 41% S.", "Where the gap without exact exchange is narrow or closed, as it is here, HSE06's electronic permittivity can be far off.", "The structure's symmetry forbids piezoelectricity.", "For comparison, the crystal was relaxed again and calculated wholly in PBEsol, with a U of 7 eV on Cu, without dispersion forces. Its volume there is 14.7% larger. That gives a mean electronic permittivity of 2.32 and a static one of 3.65, with the lowest vibration at 37 cm⁻¹. That relaxation, and any run in PBEsol with phonons or Berry phases, count in this record's times, but not in its values.", "The remaining notes are on the crystal's structure and ground state.", "Its volume ends 6% smaller than in the measured structure from which it began. The calculation leaves out thermal and zero-point expansion."]}, "run_times": {"this_property": ["r²SCAN+rVV10 finite-difference Γ-point phonons with their ground state (34 atoms, 72 k-points, spin-polarised): 5.9 h on 16 vCPUs (AMD EPYC).", "r²SCAN+rVV10 single point with Berry-phase polarisation, 52 runs (34 atoms, 160 k-points, spin-polarised): 4.8 to 9.4 min each on 16 vCPUs (AMD EPYC), summing to 6.5 h.", "HSE06 single point (34 atoms, 20 k-points, spin-polarised): 77 s on 16 vCPUs (AMD EPYC).", "HSE06 DFPT permittivity and Born charges with their ground state (34 atoms, 20 k-points, spin-polarised): 25 min on 32 vCPUs (AMD EPYC).", "PBEsol+U single point, 2 runs (34 atoms, 30 k-points, spin-polarised): 14 s each on 16 vCPUs (AMD EPYC).", "PBEsol+U search for the lowest filling of the orbitals (34 atoms, 6 k-points, spin-polarised, light settings): 14 s on 4 vCPUs (AMD EPYC).", "PBEsol+U relaxation, 3 runs (34 atoms, spin-polarised): from 15 s (20 k-points, 2 steps) to 58 s (30 k-points, 14 steps) on 16 vCPUs (AMD EPYC), summing to 1.7 min.", "PBEsol+U single point with band energies, 2 runs (34 atoms, 96 k-points, spin-polarised): 58 s (bands at 111 k-points) and 60 s (bands at 90 k-points) on 16 vCPUs (AMD EPYC).", "PBEsol+U DFPT Γ-point phonons, permittivity and Born charges with their ground state (34 atoms, 36 k-points, 144-point k-mesh for the field's response in a reduced basis, spin-polarised): 57 min on 32 vCPUs (AMD EPYC).", "Together these used 244 vCPU-hours."]}}